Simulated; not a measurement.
{"formula": "K4OBr2", "space_group": "I4/mmm", "property": "surface energy and band edges", "of": {"face": "(1 0 1)", "termination": "half a plane of K, with Br at 0.70 Å beneath it as cut"}, "method": {"name": "r²SCAN+rVV10 on a slab, with HSE06 for the band edges that are marked so", "program": "dft", "known_error": "In our tests on ten faces, ionisation energies were on average 0.4 eV off in HSE06 and 0.8 in r²SCAN, and up to 1.1 and 1.7 too low (MgO), and seven faces' affinities 0.3 and 0.4 eV off on average, and up to 0.9 and 1.2; the surface energy is untested."}, "notes": ["The cut leaves half of one plane on each side, and a face that ends in a whole plane can have very different values.", "The cut breaks 18.3 K–Br (3.47 to 3.61 Å) and 2.3 K–O (2.55 Å) bonds per nm², for the two new faces together.", "The slab is bare and stoichiometric. A learned potential (PET-OMat) chose its cut and starting positions, from which r²SCAN+rVV10 relaxed it, with its middle held. A reconstruction may have been missed.", "The remaining notes are on the crystal's structure and ground state.", "The gap in r²SCAN+rVV10 is typically 20 to 30% too narrow, by our tests."], "values": {"surface_energy_J_per_m2": 0.32, "ionisation_energy_eV": 2.52, "electron_affinity_eV": 1.21, "ionisation_energy_hse06_eV": 3.17, "electron_affinity_hse06_eV": 0.97, "gap_at_face_eV": 1.31, "tensile_surface_stress_averaged_over_directions_N_per_m": -0.2, "outer_atoms_move_out_from_slab_middle_A": {"K": -0.01}}, "structure": {"cell": {"a": 5.092, "c": 16.386}, "sites": [["K", "4c", 0, 0.5, 0], ["K", "4e", 0, 0, 0.1551], ["O", "2a", 0, 0, 0], ["Br", "4e", 0, 0, 0.356]], "relaxed_in": "r²SCAN+rVV10", "starting_structure": "a measured one from the Crystallography Open Database", "slab": {"atoms": 70, "thickness_A": 24.3, "surface_cell": {"a": 8.95, "b": 10.18, "gamma": 73.5}}}, "ground_state": {"method": "r²SCAN+rVV10", "program": "dft", "energy_above_hull_meV_per_atom": 2, "magnetic_order": "none"}, "run_times": {"this_property": ["The learned potential PET-OMat, first guess at the structure, which DFT may not use (7 atoms): 9 s on 4 vCPUs (AMD EPYC).", "The learned potential PET-OMat, screening and relaxations of candidate slabs, 3 runs (at most 128 atoms): from 48 s (1 face) to 5.6 min (14 faces) on 16 vCPUs (AMD EPYC), summing to 7.4 min.", "r²SCAN+rVV10 relaxation in a fixed cell, 6 runs (cell with vacuum): from 7 s (14 atoms, 16 k-points, 3 steps) to 38 s (42 atoms, 4 k-points, 5 steps) on 16 vCPUs, summing to 2.4 min.", "r²SCAN+rVV10 single point, 7 runs: from 7 s (7 atoms, 63 k-points) to 29 s (28 atoms, 4 k-points, cell with vacuum) on 4 vCPUs, summing to 1.7 min.", "r²SCAN+rVV10 single point, 5 runs (cell with vacuum): from 12 s (42 atoms, 4 k-points) to 38 s (70 atoms, 6 k-points) on 16 vCPUs (AMD EPYC), summing to 1.9 min.", "r²SCAN+rVV10 single point with band energies, 3 runs (cell with vacuum): from 13 s (21 atoms, 16 k-points, bands at 17 k-points) to 86 s (70 atoms, 6 k-points, bands at 17 k-points) on 16 vCPUs (AMD EPYC), summing to 2.1 min.", "r²SCAN+rVV10 single point with band energies, 2 runs (7 atoms, bands at 1 k-point): 7 s (64 k-points) and 7 s (32 k-points) on 4 vCPUs (AMD EPYC).", "HSE06 single point, 4 runs: from 7 s (7 atoms, 64 k-points) to 96 s (42 atoms, 4 k-points, cell with vacuum) on 16 vCPUs, summing to 2.5 min.", "Together these used 4.5 vCPU-hours.", "These runs were for 3 cuts of its faces together."]}}